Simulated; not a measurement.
{"formula": "Sr3La4O9", "space_group": "Cc", "property": "spin–orbit splittings at the band edges", "method": {"name": "r²SCAN with spin–orbit coupling", "program": "dft", "known_error": "In our tests on 11 semiconductors with no atom heavier than tellurium, r²SCAN's split-off energies were typically 5% under the measured ones (in Carrier and Wei, arXiv:cond-mat/0403409), while its gaps are usually too narrow, and its spin splittings have had only one test against measurement (Sakano et al., arXiv:1205.3005)."}, "notes": ["The bands, and so the gap, were made self-consistent with spin–orbit coupling, with no atom moved.", "Coordinates of k are in the reciprocal axes of the conventional cell.", "The remaining notes are on the crystal's structure and ground state.", "The gap in r²SCAN is typically 20 to 30% too narrow, by our tests."], "values": {"r²SCAN_gap_without_the_coupling_eV": 4.29, "r²SCAN_gap_with_the_coupling_eV": 4.28, "valence_top_at": "zone-boundary point k = (1, 0, 0)", "conduction_bottom_at": "Γ", "valence_spin_splitting_meV": 0, "valence_spin_splitting_coefficient_α_eV_Å": "under 0.05", "conduction_spin_splitting_meV": 0, "conduction_spin_splitting_coefficient_α_eV_Å": "under 0.05"}, "structure": {"cell": {"a": 11.781, "b": 7.293, "c": 13.427, "beta": 115.21}, "sites": [["Sr", "4a", 0, 0.0652, 0], ["Sr", "4a", 0.0964, 0.1603, 0.276], ["Sr", "4a", 0.1809, 0.4188, 0.9453], ["La", "4a", 0.0961, 0.3593, 0.6592], ["La", "4a", 0.3056, 0.1249, 0.5674], ["La", "4a", 0.3541, 0.3124, 0.225], ["La", "4a", 0.376, 0.1292, 0.863], ["O", "4a", 0.0643, 0.1377, 0.847], ["O", "4a", 0.0927, 0.2656, 0.4725], ["O", "4a", 0.1281, 0.3467, 0.1071], ["O", "4a", 0.1983, 0.0576, 0.682], ["O", "4a", 0.2924, 0.4299, 0.8196], ["O", "4a", 0.3316, 0.1756, 0.3971], ["O", "4a", 0.3696, 0.1863, 0.0443], ["O", "4a", 0.3823, 0.4195, 0.622], ["O", "4a", 0.481, 0.0244, 0.7516]], "relaxed_in": "r²SCAN", "starting_structure": "a calculated one from the Materials Project"}, "ground_state": {"method": "r²SCAN", "program": "dft", "energy_above_hull_meV_per_atom": 38, "magnetic_order": "none"}, "notes_on_the_results": {"notes": ["Without the coupling, neither edge is a threefold level that lies clear of the other bands, so no split-off energy is given.", "Spins at the valence edge: the band's two branches lie within 1 meV of each other. Near the zone-boundary point k = (1, 0, 0) they have no splitting that is linear in k, or one with a coefficient under 0.05 eV Å. The fit gives about 0.025, which is too small to be resolved here.", "Spins at the conduction edge: the band's two branches lie within 1 meV of each other. Near Γ they have no splitting that is linear in k, or one with a coefficient under 0.05 eV Å. The fit gives about 0.015, which is too small to be resolved here."]}, "run_times": {"this_property": ["r²SCAN+SOC single point with band energies (32 atoms, 24 k-points, with a search for the band edges over many further k-points): 4.1 min on 16 vCPUs (AMD EPYC)."]}}